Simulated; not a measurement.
{"formula": "AgZn2InS4", "space_group": "I-42m", "property": "lattice thermal conductivity", "of": {"temperature_K": 300}, "method": {"name": "the phonons' Boltzmann equation with three-phonon, four-phonon and isotope scattering, and wave-like tunnelling between branches, on forces from r²SCAN", "program": "The DFT code, phono3py 4.13 and FourPhonon 1.3, with our own scripts for the force constants", "known_error": "In our test of r²SCAN near 300 K on 44 crystals that are bonded in three dimensions, it lay typically 13% above single crystals' measured values and 50% above polycrystals', and one in ten was off by a factor of 2."}, "notes": ["The crystal is taken as perfectly ordered, and any mixing of its elements on one kind of site, as in a solid solution, would usually lower the conductivity, and greatly if their masses differ widely.", "The conductivity is a mean over directions, for the perfect lattice as it is at 0 K, whether or not that survives to this temperature.", "The force constants were fitted to the forces in 140 randomly displaced supercells, with Born charges found by perturbation theory with r²SCAN.", "The strongest bonds set the cubic forces' share, which says little of a loosely held atom.", "The carriers' medians are weighted by the heat that each mode carries, and that of the free path needn't be the product of the other two. These medians follow whichever modes still carry the heat, so more scattering can raise them.", "Branches are counted from the lowest at each wavevector.", "The phonons' mesh has 1,210 wavevectors, and a listed mode's share of the heat is that of all its equivalent wavevectors together. The modes nearest Γ also stand for the longer waves that the mesh misses, so their shares, and those of the lowest frequencies, depend on the mesh. The four-phonon rates are sampled at random, so the lifetime and share of a mode that is scattered mostly that way can be far off.", "Tunnelling between branches is in the conductivity, and is left out of the shares of the heat and of the medians.", "The grains' walls are taken to scatter every phonon. The values by axis within one grain have the bulk crystal's tunnelling.", "Wavevectors q are in the reciprocal axes of the conventional cell.", "The remaining notes are on the crystal's structure and ground state.", "r²SCAN puts Cu's and Ag's filled d levels too high, so such a compound's gap is typically 0.6 to 1.1 eV too narrow, and can close."], "structure": {"cell": {"a": 5.588, "c": 11.236}, "sites": [["Ag", "2a", 0, 0, 0], ["Zn", "4d", 0, 0.5, 0.25], ["In", "2b", 0, 0, 0.5], ["S", "8i", 0.2455, 0.2455, 0.3637]], "relaxed_in": "r²SCAN", "starting_structure": "a calculated one, made by putting other elements into a structure from the Materials Project or the Crystallography Open Database and relaxing it with the learned potential PET-OMat"}, "values": {"conductivity_W_per_m_K": 3.6, "conductivity_by_axis_W_per_m_K": {"a": 3.7, "b": 3.7, "c": 3.3}, "isotopically_pure_conductivity_W_per_m_K": 3.6, "conductivity_in_100_nm_grains_W_per_m_K": 2.2, "conductivity_by_axis_within_one_100_nm_grain_W_per_m_K": {"a": 2.3, "b": 2.3, "c": 1.9}, "frequency_below_which_heat_is_carried_in_100_nm_grains_cm-1": {"50%": 56, "90%": 129}, "percent_of_heat_by_the_lowest_three_branches_in_100_nm_grains": 50, "lattice_thermal_diffusivity_mm2_per_s": 2.1, "isochoric_heat_capacity_MJ_per_m3_K": 1.73, "heat_carriers": {"median_free_path_nm": 51, "median_speed_km_per_s": 1.9, "median_lifetime_ps": 26, "percent_of_heat_capacity_that_carries_half_the_heat": 0.8}, "frequency_below_which_heat_is_carried_cm-1": {"50%": 35, "90%": 112}, "percent_of_heat_by_frequency_cm-1": {"0 to 20": 20, "20 to 40": 39, "40 to 60": 10, "60 to 80": 10, "80 to 100": 7, "100 to 120": 5, "120 to 140": 4, "over 140": 5}, "percent_of_heat_by_branch": {"1": 28, "2": 26, "3": 14, "4": 4, "5": 3, "6": 3, "7 to 24": 22}, "modes_that_carry_the_most_heat": [{"branch": 2, "at": "q = (1/11, 0, 0)", "equivalent_wavevectors": 4, "frequency_cm-1": 14, "speed_km_per_s": 2.5, "lifetime_ps": 190, "percent_of_heat": 5.0}, {"branch": 1, "at": "q = (1/11, 0, 1/5)", "equivalent_wavevectors": 8, "frequency_cm-1": 15, "speed_km_per_s": 1.8, "lifetime_ps": 180, "percent_of_heat": 4.2}, {"branch": 3, "at": "q = (1/11, 0, 0)", "equivalent_wavevectors": 4, "frequency_cm-1": 23, "speed_km_per_s": 4.2, "lifetime_ps": 53, "percent_of_heat": 3.7}, {"branch": 3, "at": "q = (1/11, 0, 1/5)", "equivalent_wavevectors": 8, "frequency_cm-1": 37, "speed_km_per_s": 4.1, "lifetime_ps": 24, "percent_of_heat": 2.9}, {"branch": 3, "at": "q = (0, 0, 1/5)", "equivalent_wavevectors": 2, "frequency_cm-1": 27, "speed_km_per_s": 4.5, "lifetime_ps": 63, "percent_of_heat": 2.8}, {"branch": 1, "at": "q = (1/11, 0, 0)", "equivalent_wavevectors": 4, "frequency_cm-1": 12, "speed_km_per_s": 2.2, "lifetime_ps": 140, "percent_of_heat": 2.7}, {"branch": 2, "at": "q = (1/11, 0, 1/5)", "equivalent_wavevectors": 8, "frequency_cm-1": 22, "speed_km_per_s": 2.5, "lifetime_ps": 56, "percent_of_heat": 2.4}, {"branch": 2, "at": "q = (1/11, 1/11, 1/5)", "equivalent_wavevectors": 8, "frequency_cm-1": 19, "speed_km_per_s": 1.8, "lifetime_ps": 110, "percent_of_heat": 2.2}], "heat_capacity_weighted_anharmonic_linewidth_percent_of_frequency": 1.4, "cubic_forces_at_classical_thermal_displacements_percent_of_harmonic": 22, "four_phonon_percent_of_heat_carrying_phonons_scattering": 29, "tunnelling_percent_of_conductivity": 3}, "ground_state": {"method": "r²SCAN", "program": "dft", "energy_above_hull_meV_per_atom": 18, "magnetic_order": "none"}, "notes_on_the_results": {"notes": ["The conductivity would be 53% higher without four-phonon scattering, and 1% lower in the relaxation-time approximation.", "Our own correction for the longest sound waves, which phono3py's mesh samples poorly, gives 13% of the conductivity.", "Tunnelling isn't calculated again for the mean values without four-phonon scattering, with one isotope of each element and in grains, but is held at 0.10 W/(m K).", "By the fitted force constants, the lowest optical mode at Γ is 55 cm⁻¹, moving the atoms mostly perpendicular to c, with 57% of its kinetic energy on Ag, 29% on Zn and 13% on S; and the lowest mode of the waves that double the cell, at q = (1/2, 1/2, 0), is 41 cm⁻¹, moving the atoms mostly perpendicular to c, with 69% of its kinetic energy on Ag, 17% on In and 13% on S.", "A separate calculation of its harmonic spectrum, by frozen waves, found no imaginary mode at its own wavevectors."]}, "run_times": {"this_property": ["Drawing of randomly displaced supercells: 1 s on 4 vCPUs (Intel Xeon).", "r²SCAN single point, 54 runs: from 7 s (40 atoms, 9 k-points) to 27 s (40 atoms, 24 k-points) on 16 vCPUs, summing to 10 min.", "r²SCAN single point, 90 runs: from 12 s (24 atoms, 12 k-points) to 47 s (32 atoms, 12 k-points) on 4 vCPUs (AMD EPYC), summing to 31 min.", "r²SCAN DFPT permittivity and Born charges with their ground state (8 atoms, 5×5×5 k-mesh, 7×7×7 k-mesh for the density and further k-points of its own for the field's response): 27 s on 16 vCPUs (AMD EPYC).", "phono3py and FourPhonon, phonon Boltzmann transport with three-phonon scattering and randomly sampled four-phonon processes, after a fit of force constants to given forces (8 atoms, 1,210 three-phonon q-points): 4.1 min on 16 vCPUs (AMD EPYC).", "Together these used 6.0 vCPU-hours."]}}